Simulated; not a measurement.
{"formula": "CsCuBe2F8", "space_group": "R-3", "property": "effective masses", "method": {"name": "r²SCAN without spin–orbit coupling or phonons, as the bare bands' conductivity masses, averaged over each edge's carriers at 300 K", "program": "The DFT code and BoltzTraP2 26.3.1"}, "notes": ["A carrier's mass is the harmonic mean over directions.", "The distance to the next band is the least at one k-point, among the states within 0.1 eV of the edge.", "A density-of-states mass is that of one band with both spins which would hold as many carriers.", "The moments are held in their order, which a real crystal may have lost at 300 K. Another order, even of nearly the same energy, can halve or double a heavy mass.", "Values are capped at 50 mₑ. A heavier mass is only rough, and the interpolation's noise can make it far too light.", "Coordinates of k are in the reciprocal axes of the conventional cell.", "The remaining notes are on the crystal's structure and ground state.", "r²SCAN can choose the wrong magnetic order, or give one to a crystal that really has none."], "caution": "Some of these results are doubtful; see the notes after them.", "values": {"electron_mass_mₑ": "over 50", "electron_masses_by_direction_mₑ": {"in the ab plane": "over 50", "along c": "over 50"}, "electron_density_of_states_mass_mₑ": 28, "effective_density_of_conduction_states_at_300_K_per_cm3": 3.7e+21, "conduction_bottom_at": "zone-boundary point k = (0, 0.5, 1)", "distance_to_the_next_conduction_band_of_its_spin_eV": 0.0, "distance_to_the_conduction_bottom_of_the_other_spin_eV": "over 5", "hole_mass_mₑ": 6.1, "hole_masses_by_direction_mₑ": {"in the ab plane": 6.4, "along c": 5.5}, "hole_density_of_states_mass_mₑ": 10, "effective_density_of_valence_states_at_300_K_per_cm3": 7.9e+20, "valence_top_at": "zone-boundary point k = (0.5, 0, 0.5)", "distance_to_the_next_valence_band_of_its_spin_eV": 0.0, "distance_to_the_valence_top_of_the_other_spin_eV": 0.05}, "structure": {"cell": {"a": 4.793, "c": 25.881}, "sites": [["Cs", "3a", 0, 0, 0], ["Cu", "3b", 0, 0, 0.5], ["Be", "6c", 0, 0, 0.2298], ["F", "6c", 0, 0, 0.2875], ["F", "18f", 0.0061, 0.3779, 0.8761]], "relaxed_in": "r²SCAN", "starting_structure": "a calculated one from the Alexandria database"}, "ground_state": {"method": "r²SCAN", "program": "dft", "energy_above_hull_meV_per_atom": 17, "magnetic_order": "ferromagnetic", "kind_of_order_is_decided_in_this_method": false}, "notes_on_the_results": {"notes": ["Electrons, whose edge lies at the zone-boundary point k = (0, 0.5, 1): 68 mₑ in the ab plane and 1200 along c, with a harmonic mean of 99. Their density-of-states mass, that of one band with both spins which would hold as many carriers as all their valleys do, is 27.7 mₑ. At the edge's own wavevector, the next band of its spin lies 0.07 eV higher. Among the states within 0.1 eV of the edge, that vertical distance falls to zero. The other spin's edge lies about 6.31 eV higher.", "The gap of these bands, 1.74 eV, is well under HSE06's, 3.24, but HSE06 can overstate the gaps of such compounds, so either may be the nearer.", "The remaining notes are on the crystal's structure and ground state.", "The magnetic order is undecided, since the lowest states are too close to rank with confidence.", "Without a U, the gap in r²SCAN of a compound with moments on an open d shell can be several times too narrow."], "on_the_method": {"known_error": "We have no test on magnets or on bands as narrow as its electrons' and holes', whose masses depend strongly on the functional, and whose real carriers often hop as small polarons."}}, "run_times": {"this_property": ["r²SCAN single point with band energies, 5 runs (12 atoms, 256 k-points, spin-polarised): from 16 s to 33 s (both of those: bands at 320 k-points) on 16 vCPUs (Intel Xeon), summing to 1.8 min.", "BoltzTraP2, band interpolation and Boltzmann transport (12 atoms, 11 bands, 554 irreducible k-points): 12 s on 4 vCPUs (AMD EPYC).", "Together these used 30 vCPU-minutes."]}}